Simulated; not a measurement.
{"formula": "La2N2S", "space_group": "C2/c", "property": "elastic stiffness", "method": {"name": "r²SCAN, from the stresses under strains of about 1% with the atoms relaxed, at 0 K", "program": "dft", "known_error": "In our tests of r²SCAN on semiconductors and insulators without moments, the bulk modulus was typically 6% from the measured one (167 crystals), and the shear modulus 4%, mostly too high (57)."}, "notes": ["The constants are the independent ones, in Voigt's notation, with x along a and y in the plane of a and b.", "The first three moduli are a polycrystal's, as Hill's means of Reuss's and Voigt's bounds, and they give the sound speeds and the Debye temperature. The hydrostatic bulk modulus is a single crystal's, in the limit of zero pressure. The minimum conductivity is Cahill's estimate of what vibrations alone would carry in the same solid fully disordered, at high temperature, and isn't the crystal's.", "An elastically stable crystal can still have unstable vibrations."], "values": {"bulk_modulus_GPa": 91.1, "shear_modulus_GPa": 54.6, "young_modulus_GPa": 137, "poisson_ratio": 0.25, "elastically_stable": true, "elastic_constants_GPa": {"C11": 158, "C12": 62.2, "C13": 59.3, "C22": 155, "C23": 46.1, "C33": 178, "C44": 52.5, "C55": 57.7, "C66": 63.1, "C15": 6.3, "C25": -3.5, "C35": 23.1, "C46": -13.2}, "density_g_per_cm3": 5.86, "hydrostatic_bulk_modulus_GPa": 90.4, "bulk_modulus_bounds_GPa": [90.4, 91.8], "shear_modulus_bounds_GPa": [53.1, 56.2], "universal_anisotropy_index": 0.31, "bulk_over_shear_modulus": 1.67, "young_moduli_along_x_y_z_GPa": [122, 126, 144], "linear_compressibilities_along_x_y_z_per_TPa": [3.49, 3.93, 3.64], "longitudinal_sound_speed_km_per_s": 5.29, "transverse_sound_speed_km_per_s": 3.05, "mean_sound_speed_km_per_s": 3.39, "debye_temperature_K": 377, "minimum_lattice_thermal_conductivity_W_per_m_K": 0.89}, "structure": {"cell": {"a": 13.891, "b": 4.204, "c": 6.689, "beta": 101.44}, "sites": [["La", "8f", 0.1432, 0.2147, 0.146], ["N", "8f", 0.221, 0.366, 0.5303], ["S", "4e", 0, 0.7248, 0.25]], "relaxed_in": "r²SCAN", "starting_structure": "a calculated one from the Alexandria database"}, "ground_state": {"method": "r²SCAN", "program": "dft", "energy_above_hull_meV_per_atom": 0, "magnetic_order": "none"}, "notes_on_the_results": {"notes": ["The remaining notes are on the crystal's structure and ground state.", "At its size, the gap in r²SCAN is typically 20 to 40% too narrow, by our tests, and can be under half the real one."]}, "run_times": {"this_property": ["r²SCAN relaxation in a fixed cell for the elastic constants, 9 runs (10 atoms, 270 k-points): from 13 s (4 steps) to 36 s (5 steps) on 16 vCPUs (AMD EPYC), summing to 3.5 min."]}}